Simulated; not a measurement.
{"formula": "Ba8As3NI4", "space_group": "R-3m", "property": "relaxed structure and formation energy", "method": {"name": "r²SCAN+rVV10", "program": "dft"}, "notes": ["A learned potential took the relaxation's first steps, and DFT finished it. No distortion of lower symmetry was looked for, except any that an order of spins or orbitals brings, so the crystal may be unstable against one.", "The values with spin–orbit coupling rest on a further run, with no atom moved. All the others leave it out.", "The hull is built from a list of measured and predicted phases of these elements, in the same method. Most of those were relaxed by a learned potential and then loosely by DFT, which in a few left the potential's cell as it was.", "A label such as Ba1 counts that element's sites, in the structure's order.", "Our list of phases has no other structure of this formula, so none was compared.", "The gap in r²SCAN+rVV10 is typically 20 to 30% too narrow, by our tests."], "caution": "Some of these results are doubtful; see the notes after them.", "values": {"formation_energy_eV_per_atom": -1.604, "energy_above_hull_meV_per_atom": 41, "cohesive_energy_eV_per_atom": 3.95, "band_gap_eV": 1.22, "density_g_per_cm3": 4.93, "volume_Å3_per_atom": 38.83, "magnetic_order": "none", "formation_energy_with_spin_orbit_eV_per_atom": -1.598, "band_gap_with_spin_orbit_eV": 1.2, "dimensions_of_bonding": 3, "is_polar": false, "nearest_neighbours_Å": {"Ba–N": 2.94, "Ba–As": 3.19, "Ba–I": 3.62}, "neighbours": {"Ba1": "3 As at 3.19 Å and 3 I at 3.62 Å [BaAs₃I₃ octahedron, angles 80 to 94°]", "Ba2": "1 N at 2.94 Å, 2 As at 3.22 Å and 3 I (2 at 3.63 and 1 at 3.86 Å) [BaNAs₂I₃ octahedron, angles 77 to 98°]", "As": "6 Ba (2 at 3.19 and 4 at 3.22 Å)", "N": "6 Ba at 2.94 Å", "I1": "6 Ba at 3.86 Å", "I2": "6 Ba (2 at 3.62 and 4 at 3.63 Å)"}, "lowest_mixture_of_other_formulas": [{"formula": "Ba2AsI", "space_group": "R-3m", "share_of_atoms": 0.75, "formation_energy_eV_per_atom": -1.756, "structure_is_by_analogy": true}, {"formula": "Ba2NI", "space_group": "R-3m", "share_of_atoms": 0.25, "formation_energy_eV_per_atom": -1.312, "structure_is_by_analogy": true}], "energy_above_that_mixture_meV_per_atom": 41}, "structure": {"cell": {"a": 9.305, "c": 24.858}, "sites": [["Ba", "6c", 0, 0, 0.2358], ["Ba", "18h", 0.1533, 0.8467, 0.5641], ["As", "9d", 0.5, 0, 0.5], ["N", "3b", 0, 0, 0.5], ["I", "3a", 0, 0, 0], ["I", "9e", 0.5, 0, 0]], "relaxed_in": "r²SCAN+rVV10", "before_relaxation": {"source": "a calculated one from the Alexandria database", "space_group": "R-3m", "cell": {"a": 9.426, "c": 25.324}, "sites": [["Ba", "6c", 0, 0, 0.2354], ["Ba", "18h", 0.1536, 0.8464, 0.5636], ["As", "9d", 0.5, 0, 0.5], ["N", "3b", 0, 0, 0.5], ["I", "3a", 0, 0, 0], ["I", "9e", 0.5, 0, 0]]}}, "notes_on_the_results": {"notes": ["Through its 3 As and 3 I, Ba1 shares edges with 12 Ba, and corners with 6 Ba (Ba–As/I–Ba 180°). Through its 2 As, 1 N and 3 I, Ba2 shares edges with 12 Ba, and corners with 6 Ba (Ba–N/As/I–Ba 180°).", "The formation energy is relative to bcc Ba, grey As, N₂ molecules and solid I₂.", "No moments survive from a start with parallel spins.", "Whether the band gap is direct is left open, since the calculated cell is nearly 4 copies of a smaller one, whose bands it folds together."], "on_the_method": {"known_error": "On compounds with a large volume per atom in our tests, it missed measured formation enthalpies by 0.06 eV per atom and volumes by 1.7% on average. Its competing phases and elements may have used any of our builds. Put on one zero, their energies agreed within 0.13 meV per atom in nine of ten, but about one magnetic run in fifty ended in another state."}}, "run_times": {"relaxation_and_ground_state": ["The learned potential PET-MAD, first guess at the structure, which DFT may not use (16 atoms): 13 s on 4 vCPUs (AMD EPYC).", "r²SCAN+rVV10 single point, 2 runs (16 atoms, 16 k-points): 10 s and 12 s (spin-polarised) on 4 vCPUs (AMD EPYC).", "r²SCAN+rVV10 relaxation, 2 runs (16 atoms): 6 s (4×4×4 k-mesh, 2 steps) and 7 s (16 k-points, 6 steps) on 16 vCPUs (AMD EPYC).", "r²SCAN+rVV10 single point with band energies (16 atoms, 16 k-points, bands at 26 k-points): 18 s on 16 vCPUs (Intel Xeon).", "r²SCAN+rVV10 single point with band energies (16 atoms, 16 k-points, bands at 3 k-points): 7 s on 4 vCPUs (AMD EPYC).", "r²SCAN+rVV10+SOC single point with band energies (16 atoms, 16 k-points, bands at 8 k-points): 11 s on 16 vCPUs (AMD EPYC).", "Together these used 14 vCPU-minutes."]}}